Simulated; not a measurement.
{"pair": "Na–I", "atomic_numbers": [11, 53], "series": ["Short-range repulsion between Na and another atom", "Short-range repulsion between I and another atom"], "about": "The energy of two neutral atoms as they're pushed together, over that of the separate atoms in the same method. It sets how an ion scatters and slows in plasma etching, sputtering and implantation. Each value is that of the lowest electronic state found with the nuclei at rest. A real collision can be too fast to stay in that state, and can eject electrons, and in a solid the neighbours change the last few eV.", "method": "All-electron calculations in PySCF, spin-unrestricted, with scalar relativity (spin-free X2C), Gaussian nuclei, density fitting and no spin–orbit coupling. The basis is Dyall's uncontracted all-electron triple-zeta one, to which we added even-tempered diffuse functions, and d and f functions in its gaps. It has no counterpoise correction. Of the functionals, r²SCAN is the main one, and only ωB97M-V has a term for dispersion.", "search": "At each distance r²SCAN searched the spins and the numbers of filled σ, π, δ and φ orbitals, in the like double-zeta basis, with real orbitals and the symmetry C2v. It moved one electron at a time, tried the neighbouring distances' configurations and orbitals, and tried opposite spins on the two atoms. The other methods ranked up to twelve of its configurations within 2 eV of its lowest, in that basis. Its own lowest few and each of theirs were then run in the triple-zeta basis, where each method gives its lowest. They all start from r²SCAN's orbitals, so they can miss a state that it puts higher or lacks, as where Hartree–Fock would part the two spins further, or slide into another of the same symmetry. No solution's stability was tested, so one may be a saddle point, and too high. For each free atom, up to eight within 2 eV were run in every method. A d-block atom was also run from every high-spin filling of its s and d orbitals, and of their hybrids. Under about 100 eV, Hartree–Fock then made a like search of its own for the pair, and gives the lower of its two results. MP2 and CCSD(T) weren't run on that search's states.", "correlated_methods": "CCSD(T) is unrestricted MP2 in the triple-zeta basis, plus the difference between CCSD(T) and MP2 in the double-zeta one, without its highest empty orbitals. For the pair it's the lowest over the configurations that are lowest in r²SCAN, ωB97M-V or MP2. A run with an amplitude over 0.6 has broken down, and isn't counted, for the pair or for an atom. CCSD(T) also needs the same Hartree–Fock determinant in both bases. So under 100 eV it isn't given where a jump in the difference between their MP2 correlation energies suggests otherwise, as at about 0.2% of points. MP2 and CCSD(T) correlate the outer 34 of the 64 electrons, and are given only at distances where a gap still lies between those and the rest. In MP2 tests of four heavy pairs that freeze shallow shells, that raised the repulsion by up to 4% at 20 to 110 eV, and by up to 16% at a few eV.", "formulas": "ZBL, Kr–C and Molière aren't calculations of this pair. They're the general screened Coulomb formulas that simulators of sputtering and implantation use, with the last two on Firsov's screening length, as in SDTrimSP's manual (Mutzke et al., report IPP 2019-02).", "numerical_checks": "A sample of 89 pairs was searched again, about twice as widely. Atoms with open d shells are the hardest to search, and there is one such atom in 39 of those pairs, and two in 14. Of the sample's 1845 distances, the second search was over 0.05 eV lower at 5 (at worst by 0.08 eV, for Mg–La at 2.2 Å, or 4% of its energy of 2.11 eV), and the first at 4 (at worst by 0.12 eV, for Br–Zr at 2 Å, or 7.1% of its energy of -1.67 eV). At 24 test geometries of 12 pairs, a much finer grid, exact integrals on the same density, and dropping fewer nearly dependent functions each moved r²SCAN's repulsion by at most 0.004 eV, and at most 0.7%.", "lab_check": "This sort of pair hasn't been checked against measurements, which we have only for pairs of noble gases. Pairs of noble gases missed our check against 26 curves of 14 pairs, which were fitted to the scattering of fast beams between 1954 and 1974, and mostly come from one review (Leonas, Sov. Phys. Usp. 15, 266 (1973)). At the middles of those curves, from 0.4 to 78 eV, r²SCAN's closest approach is off by a mean 5.4% (the mark was 5%, the signed mean is +3.7% and the worst 13%), CCSD(T)'s by 5.4% and the ZBL formula's by 9.7%. In its changes between pairs, of a mean 0.61 Å, r²SCAN is off by 21% (the mark was a third), with the right sign in 219 of the 222 over 0.1 Å.", "doubts": ["Some of these results are doubtful; see the notes after them."], "free_atoms_in_r²SCAN": {"Na": {"spin": 1, "highest_filled_level_eV": -3.11}, "I": {"spin": 1, "highest_filled_level_eV": -7.0}}, "energies_eV": [{"distance_Å": 0.2, "r²SCAN": 10334.3, "LDA": 10315.1, "PBE0": 10331.3, "ωB97M-V": 10335.3, "Hartree–Fock": 10348.8, "MP2": 10340.3, "CCSD(T)": 10342.4, "ZBL": 10436.2, "Kr–C": 10150.7, "Molière": 9870.0}, {"distance_Å": 0.25, "r²SCAN": 6372.2, "LDA": 6356.2, "PBE0": 6369.9, "ωB97M-V": 6373.3, "Hartree–Fock": 6385.0, "MP2": 6376.6, "CCSD(T)": 6377.9, "ZBL": 6438.9, "Kr–C": 6303.8, "Molière": 6270.2}, {"distance_Å": 0.3, "r²SCAN": 4235.5, "LDA": 4221.3, "PBE0": 4233.6, "ωB97M-V": 4236.7, "Hartree–Fock": 4247.3, "MP2": 4239.1, "CCSD(T)": 4240.2, "ZBL": 4204.6, "Kr–C": 4143.1, "Molière": 4254.6}, {"distance_Å": 0.35, "r²SCAN": 2956.7, "LDA": 2944.1, "PBE0": 2955.3, "ωB97M-V": 2958.2, "Hartree–Fock": 2968.9, "MP2": 2960.7, "CCSD(T)": 2961.7, "ZBL": 2863.6, "Kr–C": 2834.6, "Molière": 3021.9}, {"distance_Å": 0.4, "r²SCAN": 2102.8, "LDA": 2092.4, "PBE0": 2101.4, "ωB97M-V": 2104.1, "Hartree–Fock": 2111.7, "MP2": 2105.9, "CCSD(T)": 2106.4, "ZBL": 2015.6, "Kr–C": 1999.6, "Molière": 2217.2}, {"distance_Å": 0.45, "r²SCAN": 1519.3, "LDA": 1510.4, "PBE0": 1518.2, "ωB97M-V": 1520.5, "Hartree–Fock": 1526.9, "MP2": 1522.0, "CCSD(T)": 1522.2, "ZBL": 1456.8, "Kr–C": 1445.4, "Molière": 1665.5}, {"distance_Å": 0.5, "r²SCAN": 1123.2, "LDA": 1115.4, "PBE0": 1122.1, "ωB97M-V": 1124.1, "Hartree–Fock": 1129.6, "MP2": 1125.0, "CCSD(T)": 1125.2, "ZBL": 1076.1, "Kr–C": 1066.2, "Molière": 1273.1}, {"distance_Å": 0.6, "r²SCAN": 656.7, "LDA": 649.8, "PBE0": 655.7, "ωB97M-V": 657.0, "Hartree–Fock": 662.5, "MP2": 657.5, "CCSD(T)": 657.8, "ZBL": 618.2, "Kr–C": 609.2, "Molière": 771.9}, {"distance_Å": 0.7, "r²SCAN": 409.5, "LDA": 404.1, "PBE0": 409.0, "ωB97M-V": 410.1, "Hartree–Fock": 415.8, "MP2": 410.2, "CCSD(T)": 410.8, "ZBL": 374.1, "Kr–C": 366.4, "Molière": 484.0}, {"distance_Å": 0.8, "r²SCAN": 255.5, "LDA": 251.2, "PBE0": 255.1, "ωB97M-V": 255.9, "Hartree–Fock": 260.7, "MP2": 255.6, "CCSD(T)": 256.3, "ZBL": 235.3, "Kr–C": 229.1, "Molière": 310.5}, {"distance_Å": 0.9, "r²SCAN": 158.7, "LDA": 155.5, "PBE0": 158.4, "ωB97M-V": 159.0, "Hartree–Fock": 162.3, "MP2": 158.6, "CCSD(T)": 159.0, "ZBL": 152.4, "Kr–C": 147.5, "Molière": 202.5}, {"distance_Å": 1.0, "r²SCAN": 100.3, "LDA": 97.84, "PBE0": 100.2, "ωB97M-V": 100.5, "Hartree–Fock": 103.0, "MP2": 100.0, "CCSD(T)": 100.3, "ZBL": 101.2, "Kr–C": 97.21, "Molière": 133.8}, {"distance_Å": 1.1, "r²SCAN": 65.2, "LDA": 63.17, "PBE0": 65.12, "ωB97M-V": 65.32, "Hartree–Fock": 67.4, "MP2": 64.88, "CCSD(T)": 65.13, "ZBL": 68.57, "Kr–C": 65.19, "Molière": 89.31}, {"distance_Å": 1.2, "r²SCAN": 43.62, "LDA": 41.9, "PBE0": 43.58, "ωB97M-V": 43.7, "Hartree–Fock": 45.59, "MP2": 43.32, "CCSD(T)": 43.54, "ZBL": 47.3, "Kr–C": 44.31, "Molière": 60.11}, {"distance_Å": 1.3, "r²SCAN": 29.87, "LDA": 28.37, "PBE0": 29.86, "ωB97M-V": 29.93, "Hartree–Fock": 31.72, "MP2": 29.61, "CCSD(T)": 29.81, "ZBL": 33.16, "Kr–C": 30.45, "Molière": 40.74}, {"distance_Å": 1.4, "r²SCAN": 20.69, "LDA": 19.35, "PBE0": 20.68, "ωB97M-V": 20.71, "Hartree–Fock": 22.45, "MP2": 20.46, "CCSD(T)": 20.65, "ZBL": 23.59, "Kr–C": 21.11, "Molière": 27.77}, {"distance_Å": 1.5, "r²SCAN": 14.23, "LDA": 13.02, "PBE0": 14.21, "ωB97M-V": 14.22, "Hartree–Fock": 15.9, "MP2": 14.01, "CCSD(T)": 14.21, "ZBL": 17.01, "Kr–C": 14.73, "Molière": 19.03}, {"distance_Å": 1.6, "r²SCAN": 9.481, "LDA": 8.391, "PBE0": 9.451, "ωB97M-V": 9.446, "Hartree–Fock": 11.04, "MP2": 9.26, "CCSD(T)": 9.461, "ZBL": 12.42, "Kr–C": 10.34, "Molière": 13.1}, {"distance_Å": 1.8, "r²SCAN": 3.214, "LDA": 2.365, "PBE0": 3.197, "ωB97M-V": 3.162, "Hartree–Fock": 4.563, "MP2": 3.008, "CCSD(T)": 3.205, "ZBL": 6.847, "Kr–C": 5.168, "Molière": 6.278}, {"distance_Å": 2.0, "r²SCAN": -0.289, "LDA": -0.923, "PBE0": -0.268, "ωB97M-V": -0.316, "Hartree–Fock": 0.898, "MP2": -0.448, "CCSD(T)": -0.266, "ZBL": 3.924, "Kr–C": 2.619, "Molière": 3.046}, {"distance_Å": 2.2, "r²SCAN": -2.121, "LDA": -2.593, "PBE0": -2.064, "ωB97M-V": -2.115, "Hartree–Fock": -1.044, "MP2": -2.229, "CCSD(T)": -2.064, "ZBL": 2.322, "Kr–C": 1.342, "Molière": 1.493}], "closest_approach": {"about": "The turning point of a head-on collision with that energy in the centre-of-mass frame, by interpolating each method's energies.", "values": [{"energy_eV": 1, "distance_Å": {"r²SCAN": 1.911, "LDA": 1.868, "PBE0": 1.911, "ωB97M-V": 1.909, "Hartree–Fock": 1.992, "MP2": 1.9, "CCSD(T)": 1.912, "ZBL": 2.543, "Kr–C": 2.289, "Molière": 2.313}, "formulas'_errors_in_%_of_r²SCAN's_distance": {"ZBL": 33.0, "Kr–C": 19.8, "Molière": 21.0}, "of_the_methods_but_Hartree–Fock": {"spread_in_%_of_r²SCAN's_distance": 2.3, "against_ZBL": "all stop the atoms closer together"}}, {"energy_eV": 3, "distance_Å": {"r²SCAN": 1.809, "LDA": 1.772, "PBE0": 1.809, "ωB97M-V": 1.807, "Hartree–Fock": 1.872, "MP2": 1.8, "CCSD(T)": 1.809, "ZBL": 2.101, "Kr–C": 1.96, "Molière": 2.004}, "formulas'_errors_in_%_of_r²SCAN's_distance": {"ZBL": 16.1, "Kr–C": 8.3, "Molière": 10.8}, "of_the_methods_but_Hartree–Fock": {"spread_in_%_of_r²SCAN's_distance": 2.1, "against_ZBL": "all stop the atoms closer together"}}, {"energy_eV": 10, "distance_Å": {"r²SCAN": 1.588, "LDA": 1.562, "PBE0": 1.587, "ωB97M-V": 1.587, "Hartree–Fock": 1.625, "MP2": 1.583, "CCSD(T)": 1.587, "ZBL": 1.671, "Kr–C": 1.61, "Molière": 1.673}, "formulas'_errors_in_%_of_r²SCAN's_distance": {"ZBL": 5.3, "Kr–C": 1.4, "Molière": 5.4}, "of_the_methods_but_Hartree–Fock": {"spread_in_%_of_r²SCAN's_distance": 1.6, "against_ZBL": "all stop the atoms closer together"}}, {"energy_eV": 30, "distance_Å": {"r²SCAN": 1.299, "LDA": 1.285, "PBE0": 1.299, "ωB97M-V": 1.299, "Hartree–Fock": 1.316, "MP2": 1.297, "CCSD(T)": 1.298, "ZBL": 1.329, "Kr–C": 1.304, "Molière": 1.38}, "formulas'_errors_in_%_of_r²SCAN's_distance": {"ZBL": 2.3, "Kr–C": 0.4, "Molière": 6.2}, "of_the_methods_but_Hartree–Fock": {"spread_in_%_of_r²SCAN's_distance": 1.1, "against_ZBL": "all stop the atoms closer together"}}, {"energy_eV": 100, "distance_Å": {"r²SCAN": 1.001, "LDA": 0.995, "PBE0": 1.0, "ωB97M-V": 1.001, "Hartree–Fock": 1.007, "MP2": 1.0, "CCSD(T)": 1.001, "ZBL": 1.003, "Kr–C": 0.993, "Molière": 1.072}, "formulas'_errors_in_%_of_r²SCAN's_distance": {"ZBL": 0.2, "Kr–C": -0.8, "Molière": 7.1}, "of_the_methods_but_Hartree–Fock": {"spread_in_%_of_r²SCAN's_distance": 0.6, "against_ZBL": "all stop the atoms closer together"}}, {"energy_eV": 300, "distance_Å": {"r²SCAN": 0.766, "LDA": 0.763, "PBE0": 0.766, "ωB97M-V": 0.766, "Hartree–Fock": 0.77, "MP2": 0.766, "CCSD(T)": 0.767, "ZBL": 0.747, "Kr–C": 0.742, "Molière": 0.808}, "formulas'_errors_in_%_of_r²SCAN's_distance": {"ZBL": -2.5, "Kr–C": -3.2, "Molière": 5.5}, "of_the_methods_but_Hartree–Fock": {"spread_in_%_of_r²SCAN's_distance": 0.5, "against_ZBL": "all stop the atoms farther apart"}}, {"energy_eV": 1000, "distance_Å": {"r²SCAN": 0.52, "LDA": 0.519, "PBE0": 0.52, "ωB97M-V": 0.521, "Hartree–Fock": 0.521, "MP2": 0.521, "CCSD(T)": 0.521, "ZBL": 0.513, "Kr–C": 0.511, "Molière": 0.547}, "formulas'_errors_in_%_of_r²SCAN's_distance": {"ZBL": -1.5, "Kr–C": -1.8, "Molière": 5.2}, "of_the_methods_but_Hartree–Fock": {"spread_in_%_of_r²SCAN's_distance": 0.3, "against_ZBL": "all stop the atoms farther apart"}}, {"energy_eV": 3000, "distance_Å": {"r²SCAN": 0.3479, "LDA": 0.3473, "PBE0": 0.3478, "ωB97M-V": 0.348, "Hartree–Fock": 0.3485, "MP2": 0.3481, "CCSD(T)": 0.3482, "ZBL": 0.3437, "Kr–C": 0.3422, "Molière": 0.3511}, "formulas'_errors_in_%_of_r²SCAN's_distance": {"ZBL": -1.2, "Kr–C": -1.6, "Molière": 0.9}, "of_the_methods_but_Hartree–Fock": {"spread_in_%_of_r²SCAN's_distance": 0.2, "against_ZBL": "all stop the atoms farther apart"}}]}, "momentum_transfer_cross_section": {"about": "The classical scattering integral of 1 − cos θ over the impact area, at that energy in the centre-of-mass frame, by our own quadrature. A calculated curve counts only where it's positive, so the pair's attraction is left out. The nuclear stopping is the energy that the moving atom loses to one at rest, integrated over the impact area, and so is that area times half its loss in a head-on collision. It's for the elements' mean masses, and leaves out electronic stopping.", "values": [{"energy_eV": 100, "area_Å²": {"r²SCAN": 3.72, "LDA": 3.67, "PBE0": 3.72, "ωB97M-V": 3.73, "Hartree–Fock": 3.78, "MP2": 3.72, "CCSD(T)": 3.72, "ZBL": 3.76, "Kr–C": 3.68, "Molière": 4.23}, "formulas'_errors_in_%_of_r²SCAN's_area": {"ZBL": 1.0, "Kr–C": -1.1, "Molière": 13.7}, "nuclear_stopping": {"Na on I": {"energy_in_the_laboratory_eV": 118, "eV_Å²": {"r²SCAN": 114.0, "ZBL": 115.0}}, "I on Na": {"energy_in_the_laboratory_eV": 652, "eV_Å²": {"r²SCAN": 631.0, "ZBL": 637.0}}}}, {"energy_eV": 300, "area_Å²": {"r²SCAN": 2.23, "LDA": 2.21, "PBE0": 2.23, "ωB97M-V": 2.23, "Hartree–Fock": 2.25, "MP2": 2.23, "CCSD(T)": 2.23, "ZBL": 2.16, "Kr–C": 2.13, "Molière": 2.51}, "formulas'_errors_in_%_of_r²SCAN's_area": {"ZBL": -3.3, "Kr–C": -4.6, "Molière": 12.8}, "nuclear_stopping": {"Na on I": {"energy_in_the_laboratory_eV": 354, "eV_Å²": {"r²SCAN": 205.0, "ZBL": 198.0}}, "I on Na": {"energy_in_the_laboratory_eV": 1956, "eV_Å²": {"r²SCAN": 1130.0, "ZBL": 1100.0}}}}, {"energy_eV": 1000, "area_Å²": {"r²SCAN": 1.11, "LDA": 1.11, "PBE0": 1.11, "ωB97M-V": 1.11, "Hartree–Fock": 1.12, "MP2": 1.11, "CCSD(T)": 1.11, "ZBL": 1.06, "Kr–C": 1.06, "Molière": 1.24}, "formulas'_errors_in_%_of_r²SCAN's_area": {"ZBL": -4.4, "Kr–C": -5.2, "Molière": 11.2}, "nuclear_stopping": {"Na on I": {"energy_in_the_laboratory_eV": 1181, "eV_Å²": {"r²SCAN": 342.0, "ZBL": 326.0}}, "I on Na": {"energy_in_the_laboratory_eV": 6520, "eV_Å²": {"r²SCAN": 1890.0, "ZBL": 1800.0}}}}, {"energy_eV": 3000, "area_Å²": {"r²SCAN": 0.521, "LDA": 0.519, "PBE0": 0.52, "ωB97M-V": 0.521, "Hartree–Fock": 0.522, "MP2": 0.521, "CCSD(T)": 0.521, "ZBL": 0.504, "Kr–C": 0.501, "Molière": 0.553}, "formulas'_errors_in_%_of_r²SCAN's_area": {"ZBL": -3.2, "Kr–C": -3.8, "Molière": 6.2}, "nuclear_stopping": {"Na on I": {"energy_in_the_laboratory_eV": 3543, "eV_Å²": {"r²SCAN": 479.0, "ZBL": 464.0}}, "I on Na": {"energy_in_the_laboratory_eV": 19560, "eV_Å²": {"r²SCAN": 2640.0, "ZBL": 2560.0}}}}]}, "electronic_states": {"about": "In r²SCAN. The screening is the energy as a share of the bare nuclei's repulsion. The spin is the excess of electrons with one spin over those with the other, or 2S. Where S² is well over S(S + 1), the determinant mixes several spin states, and its spin needn't be the true ground state's. Other methods' spins are given where their lowest configuration's differs. A dipole is positive if the second atom's end is. The next configuration's energy is over the lowest's, and is given only where one that was run lies within 1 eV. It has to differ in its numbers of σ, π, δ or φ electrons, or of doubly filled orbitals.", "values": [{"distance_Å": 0.2, "screening": 0.246, "electrons": "24 σ, 28 π, 12 δ", "spin": 0, "S²": 0.0, "highest_filled_level_eV": -1.43, "dipole_D": -2.24, "spin_in_other_methods": {"Hartree–Fock": 2}, "next_configuration_eV": 0.94, "starts_tried": 14}, {"distance_Å": 0.25, "screening": 0.19, "electrons": "25 σ, 28 π, 11 δ", "spin": 2, "S²": 2.0, "highest_filled_level_eV": -3.46, "dipole_D": 2.17, "starts_tried": 18}, {"distance_Å": 0.3, "screening": 0.151, "electrons": "26 σ, 28 π, 10 δ", "spin": 2, "S²": 2.01, "highest_filled_level_eV": -4.75, "dipole_D": 1.82, "starts_tried": 20}, {"distance_Å": 0.35, "screening": 0.123, "electrons": "26 σ, 28 π, 10 δ", "spin": 2, "S²": 2.0, "highest_filled_level_eV": -1.8, "dipole_D": 0.51, "next_configuration_eV": 0.94, "starts_tried": 20}, {"distance_Å": 0.4, "screening": 0.1, "electrons": "26 σ, 29 π, 9 δ", "spin": 2, "S²": 2.0, "highest_filled_level_eV": -1.74, "dipole_D": -1.8, "next_configuration_eV": 0.27, "starts_tried": 20}, {"distance_Å": 0.45, "screening": 0.0814, "electrons": "26 σ, 29 π, 9 δ", "spin": 2, "S²": 2.01, "highest_filled_level_eV": -1.82, "dipole_D": -1.26, "next_configuration_eV": 0.86, "starts_tried": 20}, {"distance_Å": 0.5, "screening": 0.0669, "electrons": "27 σ, 29 π, 8 δ", "spin": 2, "S²": 2.01, "highest_filled_level_eV": -2.92, "dipole_D": -0.42, "next_configuration_eV": 0.24, "starts_tried": 19}, {"distance_Å": 0.6, "screening": 0.0469, "electrons": "28 σ, 28 π, 8 δ", "spin": 0, "S²": 0.0, "highest_filled_level_eV": -3.19, "dipole_D": 4.22, "spin_in_other_methods": {"Hartree–Fock": 2}, "next_configuration_eV": 0.11, "starts_tried": 15}, {"distance_Å": 0.7, "screening": 0.0341, "electrons": "28 σ, 28 π, 8 δ", "spin": 0, "S²": 0.0, "highest_filled_level_eV": -4.24, "dipole_D": 3.14, "starts_tried": 9}, {"distance_Å": 0.8, "screening": 0.0243, "electrons": "28 σ, 28 π, 8 δ", "spin": 0, "S²": 0.0, "highest_filled_level_eV": -4.95, "dipole_D": 1.1, "starts_tried": 6}, {"distance_Å": 0.9, "screening": 0.017, "electrons": "28 σ, 28 π, 8 δ", "spin": 0, "S²": 0.0, "highest_filled_level_eV": -5.07, "dipole_D": -0.24, "starts_tried": 5}, {"distance_Å": 1.0, "screening": 0.012, "electrons": "28 σ, 28 π, 8 δ", "spin": 0, "S²": 0.0, "highest_filled_level_eV": -5.1, "dipole_D": -1.06, "starts_tried": 5}, {"distance_Å": 1.1, "screening": 0.00854, "electrons": "28 σ, 28 π, 8 δ", "spin": 0, "S²": 0.0, "highest_filled_level_eV": -5.06, "dipole_D": -1.62, "starts_tried": 5}, {"distance_Å": 1.2, "screening": 0.00623, "electrons": "28 σ, 28 π, 8 δ", "spin": 0, "S²": 0.0, "highest_filled_level_eV": -5.0, "dipole_D": -2.12, "starts_tried": 5}, {"distance_Å": 1.3, "screening": 0.00463, "electrons": "28 σ, 28 π, 8 δ", "spin": 0, "S²": 0.0, "highest_filled_level_eV": -4.96, "dipole_D": -2.7, "starts_tried": 5}, {"distance_Å": 1.4, "screening": 0.00345, "electrons": "28 σ, 28 π, 8 δ", "spin": 0, "S²": 0.0, "highest_filled_level_eV": -4.96, "dipole_D": -3.4, "starts_tried": 5}, {"distance_Å": 1.5, "screening": 0.00254, "electrons": "28 σ, 28 π, 8 δ", "spin": 0, "S²": 0.0, "highest_filled_level_eV": -5.0, "dipole_D": -4.16, "starts_tried": 5}, {"distance_Å": 1.6, "screening": 0.00181, "electrons": "28 σ, 28 π, 8 δ", "spin": 0, "S²": 0.0, "highest_filled_level_eV": -5.1, "dipole_D": -4.88, "starts_tried": 5}, {"distance_Å": 1.8, "screening": 0.000689, "electrons": "28 σ, 28 π, 8 δ", "spin": 0, "S²": 0.0, "highest_filled_level_eV": -5.4, "dipole_D": -5.93, "starts_tried": 5}, {"distance_Å": 2.0, "screening": -6.88e-05, "electrons": "28 σ, 28 π, 8 δ", "spin": 0, "S²": 0.0, "highest_filled_level_eV": -5.69, "dipole_D": -6.61, "starts_tried": 5}, {"distance_Å": 2.2, "screening": -0.000556, "electrons": "28 σ, 28 π, 8 δ", "spin": 0, "S²": 0.0, "highest_filled_level_eV": -5.63, "dipole_D": -7.23, "starts_tried": 5}]}, "convergence_with_the_basis": [{"distance_Å": 0.35, "r²SCAN_eV": {"double_zeta": 2992.6, "triple_zeta": 2956.7, "quadruple_zeta": 2950.0}, "triple_over_quadruple_in_%": 0.2}, {"distance_Å": 0.8, "r²SCAN_eV": {"double_zeta": 257.8, "triple_zeta": 255.5, "quadruple_zeta": 255.2}, "triple_over_quadruple_in_%": 0.1}, {"distance_Å": 1.3, "r²SCAN_eV": {"double_zeta": 30.16, "triple_zeta": 29.87, "quadruple_zeta": 29.82}, "triple_over_quadruple_in_%": 0.2}, {"distance_Å": 1.8, "r²SCAN_eV": {"double_zeta": 3.227, "triple_zeta": 3.214, "quadruple_zeta": 3.207}, "triple_over_quadruple_in_%": 0.2}], "against_VASP": {"about": "How close VASP's PAW files can come. These are other runs than those above: r²SCAN without spin and with Fermi smearing of 0.3 eV, for the pair and its atoms, so that both codes treat spin and occupations alike. The values are free energies. VASP had its PBE-made files, a cubic box of 11 Å and the stated cutoff. Its error is against PySCF with all electrons, and includes those of its frozen cores, its overlapping spheres, its cutoff and its box, and that of PySCF's basis. The box's reached 3.5% in tests with Cs, at 3 eV. VASP's error is given as a percentage only where the all-electron repulsion is over 3 eV. A null is a run that didn't converge or finish, as VASP's may not where its spheres overlap far.", "values": [{"distance_Å": 0.8, "all_electrons_eV": 255.9, "VASP_eV": {"Na and I at 400 eV": 48.82, "Na_pv and I at 400 eV": 82.3, "Na_sv_GW and I_sv_GW at 900 eV": 305.6}, "error_in_%": {"Na and I at 400 eV": -80.9, "Na_pv and I at 400 eV": -67.8, "Na_sv_GW and I_sv_GW at 900 eV": 19.4}}, {"distance_Å": 0.9, "all_electrons_eV": 159.2, "VASP_eV": {"Na and I at 400 eV": 41.98, "Na_pv and I at 400 eV": 53.11, "Na_sv_GW and I_sv_GW at 900 eV": 178.5}, "error_in_%": {"Na and I at 400 eV": -73.6, "Na_pv and I at 400 eV": -66.6, "Na_sv_GW and I_sv_GW at 900 eV": 12.1}}, {"distance_Å": 1.0, "all_electrons_eV": 100.8, "VASP_eV": {"Na and I at 400 eV": 37.1, "Na_pv and I at 400 eV": 38.49, "Na_sv_GW and I_sv_GW at 900 eV": 109.0}, "error_in_%": {"Na and I at 400 eV": -63.2, "Na_pv and I at 400 eV": -61.8, "Na_sv_GW and I_sv_GW at 900 eV": 8.2}}, {"distance_Å": 1.1, "all_electrons_eV": 65.64, "VASP_eV": {"Na and I at 400 eV": 32.66, "Na_pv and I at 400 eV": 31.02, "Na_sv_GW and I_sv_GW at 900 eV": 69.59}, "error_in_%": {"Na and I at 400 eV": -50.2, "Na_pv and I at 400 eV": -52.7, "Na_sv_GW and I_sv_GW at 900 eV": 6.0}}, {"distance_Å": 1.2, "all_electrons_eV": 44.05, "VASP_eV": {"Na and I at 400 eV": 27.97, "Na_pv and I at 400 eV": 26.3, "Na_sv_GW and I_sv_GW at 900 eV": 46.18}, "error_in_%": {"Na and I at 400 eV": -36.5, "Na_pv and I at 400 eV": -40.3, "Na_sv_GW and I_sv_GW at 900 eV": 4.8}}, {"distance_Å": 1.3, "all_electrons_eV": 30.31, "VASP_eV": {"Na and I at 400 eV": 22.99, "Na_pv and I at 400 eV": 22.15, "Na_sv_GW and I_sv_GW at 900 eV": 31.57}, "error_in_%": {"Na and I at 400 eV": -24.1, "Na_pv and I at 400 eV": -26.9, "Na_sv_GW and I_sv_GW at 900 eV": 4.2}}, {"distance_Å": 1.4, "all_electrons_eV": 21.13, "VASP_eV": {"Na and I at 400 eV": 18.02, "Na_pv and I at 400 eV": 17.88, "Na_sv_GW and I_sv_GW at 900 eV": 21.86}, "error_in_%": {"Na and I at 400 eV": -14.7, "Na_pv and I at 400 eV": -15.4, "Na_sv_GW and I_sv_GW at 900 eV": 3.5}}, {"distance_Å": 1.5, "all_electrons_eV": 14.66, "VASP_eV": {"Na and I at 400 eV": 13.41, "Na_pv and I at 400 eV": 13.59, "Na_sv_GW and I_sv_GW at 900 eV": 15.09}, "error_in_%": {"Na and I at 400 eV": -8.6, "Na_pv and I at 400 eV": -7.4, "Na_sv_GW and I_sv_GW at 900 eV": 2.9}}, {"distance_Å": 1.6, "all_electrons_eV": 9.917, "VASP_eV": {"Na and I at 400 eV": 9.397, "Na_pv and I at 400 eV": 9.627, "Na_sv_GW and I_sv_GW at 900 eV": 10.19}, "error_in_%": {"Na and I at 400 eV": -5.2, "Na_pv and I at 400 eV": -2.9, "Na_sv_GW and I_sv_GW at 900 eV": 2.7}}, {"distance_Å": 1.8, "all_electrons_eV": 3.651, "VASP_eV": {"Na and I at 400 eV": 3.535, "Na_pv and I at 400 eV": 3.636, "Na_sv_GW and I_sv_GW at 900 eV": 3.849}, "error_in_%": {"Na and I at 400 eV": -3.2, "Na_pv and I at 400 eV": -0.4, "Na_sv_GW and I_sv_GW at 900 eV": 5.4}}, {"distance_Å": 2.0, "all_electrons_eV": 0.148, "VASP_eV": {"Na and I at 400 eV": 0.107, "Na_pv and I at 400 eV": 0.172, "Na_sv_GW and I_sv_GW at 900 eV": 0.311}}]}, "notes_on_the_results": {"doubts": ["At 0.45 Å a coupled-cluster amplitude is over 0.25, so one determinant describes the pair poorly, and MP2 and CCSD(T) are less sure there."]}, "run_times": ["a free atom's levels in PySCF, in r²SCAN and then Hartree–Fock, to choose its frozen core, 2 runs (1 atoms): 3 to 10 s each on 16 vCPUs (AMD EPYC).", "all-electron runs of a free atom in PySCF: a search of its configurations in r²SCAN, and then LDA, PBE0, ωB97M-V, Hartree–Fock, MP2 and CCSD(T), 2 runs (1 atoms): 14 to 36 s each on 16 vCPUs (AMD EPYC, Intel Xeon).", "all-electron runs of the pair at each distance in PySCF: a search of its configurations in r²SCAN, and then LDA, PBE0, ωB97M-V, Hartree–Fock, MP2 and CCSD(T) (2 atoms): 2,334 s on 32 vCPUs (AMD EPYC).", "a search of the pair's configurations, in all-electron Hartree–Fock in PySCF (2 atoms): 311 s on 16 vCPUs (AMD EPYC).", "all-electron r²SCAN single points without spin in PySCF, of the pair and its atoms (2 atoms): 53 s on 16 vCPUs (AMD EPYC)."]}